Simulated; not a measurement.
{"formula": "C7H12Li2O11S", "space_group": "P-1", "property": "effective masses", "method": {"name": "r²SCAN+rVV10 without spin–orbit coupling or phonons, as the bare bands' conductivity masses, averaged over each edge's carriers at 300 K", "program": "The DFT code and BoltzTraP2 26.3.1"}, "notes": ["A carrier's mass is the harmonic mean over directions.", "The distance to the next band is the least at one k-point, among the states within 0.1 eV of the edge.", "A density-of-states mass gives the effective density of states at 300 K, and can lie under the conductivity mass where a band isn't parabolic.", "Values are capped at 50 mₑ. A heavier mass is only rough, and the interpolation's noise can make it far too light.", "Coordinates of k are in the reciprocal axes of the conventional cell.", "The remaining notes are on the crystal's structure and ground state.", "The gap in r²SCAN+rVV10 is typically 20 to 30% too narrow, by our tests."], "caution": "Some of these results are doubtful; see the notes after them.", "structure": {"cell": {"a": 7.455, "b": 7.765, "c": 11.476, "alpha": 100.93, "beta": 92.53, "gamma": 116.62}, "sites": [["Li", "2i", 0.0277, 0.4724, 0.1964], ["Li", "2i", 0.0408, 0.9047, 0.8504], ["H", "2i", 0.0873, 0.267, -0.0122], ["H", "2i", 0.1226, 0.4275, 0.6051], ["H", "2i", 0.2249, 0.6428, 0.9965], ["H", "2i", 0.2762, 0.3861, 0.0902], ["H", "2i", 0.2601, 0.0678, 0.7019], ["H", "2i", 0.3085, 0.5583, 0.8902], ["H", "2i", 0.3583, 0.0908, 1.0111], ["H", "2i", 0.407, 0.0066, 0.89], ["H", "2i", 0.36, 0.5626, 0.4131], ["H", "2i", 0.4328, 0.3262, 0.8874], ["H", "2i", 0.4945, 0.2568, 0.3888], ["H", "2i", 0.4829, 0.419, 0.7771], ["C", "2i", 0.0316, 0.2982, 0.4087], ["C", "2i", 0.1057, 0.8169, 0.4097], ["C", "2i", 0.1131, 0.8555, 0.5351], ["C", "2i", 0.248, 0.963, 0.3599], ["C", "2i", 0.2561, 0.0385, 0.6055], ["C", "2i", 0.3892, 0.1457, 0.4307], ["C", "2i", 0.3918, 0.1847, 0.5547], ["O", "2i", 0.0086, 0.2762, 0.2968], ["O", "2i", 0.0338, 0.3554, 0.6623], ["O", "2i", 0.0434, 0.8994, 0.1548], ["O", "2i", 0.1276, 0.3028, 0.0744], ["O", "2i", 0.1761, 0.4506, 0.4789], ["O", "2i", 0.2391, 0.7231, 0.1656], ["O", "2i", 0.219, 0.6178, 0.91], ["O", "2i", 0.3275, 0.0701, 0.9245], ["O", "2i", 0.4119, 0.0762, 0.1736], ["O", "2i", 0.4715, 0.4503, 0.8627], ["O", "2i", 0.4784, 0.6373, 0.3724], ["S", "2i", 0.2368, 0.9133, 0.2032]], "relaxed_in": "r²SCAN+rVV10", "starting_structure": "a measured one from the Crystallography Open Database"}, "values": {"electron_mass_mₑ": 17, "electron_masses_by_direction_mₑ": {"at 6° from [110]": 6.4, "at 19° from [1−10]": "over 50", "at 17° from the normal to the ab plane": "over 50"}, "electron_density_of_states_mass_mₑ": 12, "effective_density_of_conduction_states_at_300_K_per_cm3": 1.1e+21, "conduction_bottom_at": "near k = (0.23, 0.21, 0)", "distance_to_the_next_conduction_band_eV": 0.14, "hole_mass_mₑ": 31, "hole_masses_by_direction_mₑ": {"at 3° from [110]": 11, "at 5° from [1−10]": "over 50", "normal to the ab plane": "over 50"}, "hole_density_of_states_mass_mₑ": 14, "effective_density_of_valence_states_at_300_K_per_cm3": 1.3e+21, "valence_top_at": "zone-boundary point k = (0.5, −0.5, 0)", "distance_to_the_next_valence_band_eV": 0.08}, "ground_state": {"method": "r²SCAN+rVV10", "program": "dft", "energy_above_hull_meV_per_atom": 97, "magnetic_order": "none"}, "notes_on_the_results": {"notes": ["Electrons, whose edge lies at a point near k = (0.23, 0.21, 0): 6.37 mₑ at 6° from [110], 110 at 19° from [1−10] and 130 at 17° from the normal to the ab plane, with a harmonic mean of 17.2. Their density-of-states mass, with all bands and valleys, is 12.5 mₑ. At the edge's own wavevector, the next band lies 0.23 eV higher. Among the states within 0.1 eV of the edge, that vertical distance falls to about 0.14 eV.", "Holes, whose edge lies at the zone-boundary point k = (0.5, −0.5, 0): 11.1 mₑ at 3° from [110], 140 at 5° from [1−10] and 4000 normal to the ab plane, with a harmonic mean of 30.8. Their density-of-states mass, with all bands and valleys, is 13.6 mₑ. At the edge's own wavevector, the next band lies 0.15 eV lower. Among the states within 0.1 eV of the edge, that vertical distance falls to about 0.08 eV.", "The remaining notes are on the crystal's structure and ground state.", "Its volume ends 6% smaller than in the measured structure from which it began. The calculation leaves out thermal and zero-point expansion."], "on_the_method": {"known_error": "We have no test on bands as narrow as its electrons' and holes', whose masses depend strongly on the functional, and whose real carriers often hop as small polarons."}}, "run_times": {"this_property": ["r²SCAN+rVV10 single point with band energies, 5 runs (66 atoms, 18 k-points): from 10 s (bands at 1 k-point) to 62 s (bands at 320 k-points) on 16 vCPUs (AMD EPYC), summing to 3.1 min.", "BoltzTraP2, band interpolation and Boltzmann transport (66 atoms, 4 bands, 257 irreducible k-points): 4 s on 4 vCPUs (Intel Xeon).", "Together these used 50 vCPU-minutes."]}}